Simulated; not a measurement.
{"formula": "Fe2TaSi", "space_group": "Cmcm", "property": "orbital make-up of the electronic states", "method": {"name": "r²SCAN, with Löwdin's projections of the states", "program": "our DFT code", "known_error": "In our tests on 61 crystals, our DFT code and VASP agreed within 0.05 eV on a centre and 1 point on a share nine times in ten, but another choice of orbitals often changes a share by 10 to 60% of itself, and typically moves a centre by 0.1 eV, or by 0.3 for an early metal's d and 0.7 for a metal's p."}, "notes": ["Our DFT code projects the states on free atoms' orbitals, made orthogonal by Löwdin's method, and our own script averages over energy, so counts and shares are approximate.", "A shell's centre is the mean energy of the middle 80% of its filled states, over all its element's atoms, and its marks are the means around their 10% and 90% points. Its count includes its share of the bonds, so a formally empty shell has one too.", "Energies are from the Fermi level, and states are counted down to −12 eV, or −17 for Ta 5d and Si 3p. A shell may have gaps between its marks, so its centre is a mean and needn't be a level. Weight in a distant band can pull a mark far out, and the centre too.", "Densities of states are of both spins, and are converged to about 5%, except beside narrow peaks and in dips. Those at the Fermi level are averaged over about 0.1 eV, so beside a steep edge they take in its tail.", "The rest of the states lies in shells that aren't named, such as most elements' outer s, or in no orbital, as between the atoms. Most metals' empty p shells aren't projected on, so their neighbours' counts and shares take in part of that weight.", "These states are calculated without spin–orbit coupling, which would split Ta 5d.", "The remaining notes are on the crystal's structure and ground state.", "r²SCAN puts the magnetic metals Cr, Fe and Co too low in energy beside many of their compounds, so one that has been made can seem unstable, most of all where that element is among its competing phases.", "r²SCAN can give a metal moments that are too large, or that the real one lacks, and can choose the wrong order."], "structure": {"cell": {"a": 3.236, "b": 9.43, "c": 6.858}, "sites": [["Fe", "8f", 0, 0.1403, 0.0459], ["Ta", "4c", 0, 0.4543, 0.25], ["Si", "4c", 0, 0.7332, 0.25]], "relaxed_in": "r²SCAN", "starting_structure": "a calculated one from the Alexandria database"}, "values": {"filled_shells": {"Fe 3d": {"electrons_per_atom": 6.8, "centre_eV": -2.51, "lower_mark_eV": -4.5, "upper_mark_eV": -0.8}, "Ta 5d": {"electrons_per_atom": 4.2, "centre_eV": -2.74, "lower_mark_eV": -5.9, "upper_mark_eV": -0.8}, "Si 3p": {"electrons_per_atom": 3.1, "centre_eV": -4.42, "lower_mark_eV": -6.7, "upper_mark_eV": -1.7}}, "states_at_the_fermi_level_per_eV_per_atom": 0.63, "mean_states_per_eV_per_atom_in_ranges_from_the_fermi_level": {"−1.5 to 0 eV": 0.87, "−0.3 to 0 eV": 0.5, "0 to 0.3 eV": 0.66, "0 to 1.5 eV": 0.56}, "shares_at_the_fermi_level_percent": {"Fe 3d": 58, "Ta 5d": 31, "Si 3p": 5, "the rest": 5}, "states_at_the_fermi_level_per_eV_per_atom_of_its_element": {"Fe 3d": 0.74, "Ta 5d": 0.78, "Si 3p": 0.14}}, "ground_state": {"method": "r²SCAN", "program": "our DFT code", "energy_above_hull_meV_per_atom": 84, "magnetic_order": "antiferromagnetic"}, "notes_on_the_results": {"notes": ["Within 1.5 eV of the Fermi level the density of states, per eV and atom and averaged over about 0.1 eV, is highest (1.34) at the lower end of that range. Within 1.5 eV of the Fermi level it is lowest (0.21) at +0.50 eV."]}, "run_times": {"this_property": ["Our DFT code, r²SCAN single point with density of states (16 atoms, 220 k-points, 1,400-point k-mesh for the density of states, spin-polarised): 85 s on 16 vCPUs (Intel Xeon)."]}}